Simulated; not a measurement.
{"formula": "RbBH4", "space_group": "F-43m", "property": "the elastic constants, and the bulk, shear and Young's moduli", "method": {"name": "small strains, starting from the crystal as relaxed in LAK", "program": "VASP 6.6.1", "run_in": "LAK", "as_run": ["VASP strained the relaxed crystal, in LAK."], "in_general": "The cell is strained slightly along each independent direction, its atoms are relaxed, and the elastic constants are read from the stresses, in the ground state's own method and magnetic order. The moduli are Hill's means for a dense polycrystal at 0 K. They say how a perfect crystal gives at first, and nothing of when it yields or breaks. Our DFT code, VASP or ABINIT gives the forces and stresses, and our own scripts fit the constants to them. Outside our DFT code they also relax the atoms, and they correct VASP's stress for its cutoff.", "caveats": ["At room temperature it is cubic, with its BH₄ ions oriented at random. This is an ordered cubic model, in which they all have the same orientation."]}, "notes": ["VASP strained the relaxed crystal, in LAK."], "caution": "Some of these results are doubtful; see the notes after them.", "values": {"bulk_modulus_in_GPa": 17, "shear_modulus_in_GPa": 10, "Young's_modulus_in_GPa": 24}, "structure": {"cell": {"a": 6.878}, "sites": [["Rb", "4a", 0, 0, 0], ["B", "4b", 0.5, 0.5, 0.5], ["H", "16e", 0.397, 0.397, 0.397]], "relaxed_in": "LAK", "starting_structure": "a calculated one from the Materials Project"}, "notes_on_the_results": {"notes": ["Elastic constants in GPa (atoms relaxed under strains of about 1%): C₁₁ = 42.3, C₁₂ = 5.0, C₄₄ = 5.9.", "A polycrystal, by Hill's mean: bulk modulus 17.4 GPa, shear modulus 9.6 GPa, Young's modulus 24.3 GPa, Poisson's ratio 0.27. The crystal is so anisotropic that the mean is only a rough guide, since Reuss's and Voigt's bounds put the shear modulus between 8.2 and 11.0 GPa."]}, "run_times": {"this_calculation": ["The learned potential PET-OMat, finite-difference Hessian to precondition DFT's relaxation, 2 runs (6 atoms): 10 s each on 4 vCPUs (Intel Xeon).", "VASP, LAK relaxation in a fixed cell for the elastic constants, 2 runs (6 atoms, 6×6×6 k-mesh, 3 steps): 78 to 83 s each on 4 vCPUs (AMD EPYC).", "Together these used 12 vCPU-minutes."]}}